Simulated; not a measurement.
{"formula": "SrPdGaSi2", "space_group": "I-4m2", "property": "orbital make-up of the electronic states", "method": {"name": "r²SCAN, with Löwdin's projections of the states", "program": "our DFT code", "known_error": "In our tests on 61 crystals, our DFT code and VASP agreed within 0.05 eV on a centre and 1 point on a share nine times in ten, but another choice of orbitals often changes a share by 10 to 60% of itself, and typically moves a centre by 0.1 eV, or by 0.3 for an early metal's d and 0.7 for a metal's p."}, "notes": ["Our DFT code projects the states on free atoms' orbitals, made orthogonal by Löwdin's method, and our own script averages over energy, so counts and shares are approximate.", "A shell's centre is the mean energy of the middle 80% of its filled states, over all its element's atoms, and its marks are the means around their 10% and 90% points. Its count includes its share of the bonds, so a formally empty shell has one too.", "Energies are from the Fermi level, and states are counted down to −12 eV, or −17 for Ga 4s, Ga 4p and Si 3p. A shell may have gaps between its marks, so its centre is a mean and needn't be a level. Weight in a distant band can pull a mark far out, and the centre too.", "Densities of states are of both spins, and are converged to about 5%, except beside narrow peaks and in dips. Those at the Fermi level are averaged over about 0.1 eV, so beside a steep edge they take in its tail.", "The rest of the states lies in shells that aren't named, such as most elements' outer s, or in no orbital, as between the atoms. Most metals' empty p shells aren't projected on, so their neighbours' counts and shares take in part of that weight.", "The empty d shell of Sr is projected on for the shares, and not for the counts.", "The d shell of Sr is wide enough to take in part of the neighbours' states, so its weight at the Fermi level can be too high."], "values": {"filled_shells": {"Pd 4d": {"electrons_per_atom": 9.4, "centre_eV": -3.64, "lower_mark_eV": -5.1, "upper_mark_eV": -1.8}, "Ga 4s": {"electrons_per_atom": 1.1, "centre_eV": -7.46, "lower_mark_eV": -10.6, "upper_mark_eV": -1.9}, "Ga 4p": {"electrons_per_atom": 2.3, "centre_eV": -4.38, "lower_mark_eV": -9.3, "upper_mark_eV": -1.3}, "Si 3p": {"electrons_per_atom": 3.1, "centre_eV": -3.51, "lower_mark_eV": -7.4, "upper_mark_eV": -0.9}}, "states_at_the_fermi_level_per_eV_per_atom": 0.23, "mean_states_per_eV_per_atom_in_ranges_from_the_fermi_level": {"−1.5 to 0 eV": 0.38, "−0.3 to 0 eV": 0.27, "0 to 0.3 eV": 0.22, "0 to 1.5 eV": 0.3}, "shares_at_the_fermi_level_percent": {"Si 3p": 40, "Sr 4d": 20, "Pd 4d": 16, "Ga 4p": 8, "Ga 4s": 4, "the rest": 12}, "states_at_the_fermi_level_per_eV_per_atom_of_its_element": {"Sr 4d": 0.24, "Pd 4d": 0.19, "Ga 4s": 0.045, "Ga 4p": 0.096, "Si 3p": 0.23}}, "structure": {"cell": {"a": 4.251, "c": 10.342}, "sites": [["Sr", "2a", 0, 0, 0], ["Pd", "2c", 0, 0.5, 0.25], ["Ga", "2d", 0, 0.5, 0.75], ["Si", "4e", 0, 0, 0.3829]], "relaxed_in": "r²SCAN", "starting_structure": "a calculated one from the Alexandria database"}, "ground_state": {"method": "r²SCAN", "program": "our DFT code", "energy_above_hull_meV_per_atom": 7, "magnetic_order": "none"}, "notes_on_the_results": {"notes": ["Within 1.5 eV of the Fermi level the density of states, per eV and atom and averaged over about 0.1 eV, is highest (0.63) at −1.45 eV. It stays above half of that from −2.93 to −0.88 eV, which reaches beyond those 1.5 eV. Within 1.5 eV of the Fermi level it is lowest (0.18) at +0.95 eV."]}, "run_times": {"this_property": ["Our DFT code, r²SCAN single point with density of states, 2 runs (5 atoms, 9×9×9 k-mesh, 17×17×17 k-mesh for the density of states): 46 s each on 4 vCPUs (AMD EPYC).", "Of these, the runs added for the analysis of the shells (methods run: r²SCAN) used 3.1 vCPU-minutes.", "Of these, the runs added for the analysis of the Fermi level (methods run: r²SCAN) used 3.1 vCPU-minutes.", "A calculation may also rest on runs that weren't added for it."]}}